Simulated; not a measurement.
{"formula": "Sr5Si2As6", "space_group": "Pbam", "property": "Bader charges", "method": {"name": "r²SCAN+rVV10, with Bader's analysis of the density", "program": "our DFT code", "known_error": "In our tests on over 100 crystals, our DFT code's and VASP's mean charges of an element differed by 0.01 e in the median, and by about 0.3 e at most, in perchlorates, where our DFT code's match a calculation with all the electrons."}, "notes": ["Sites are numbered by element in the order of the structure's list, and are given only where an element's atoms differ by 0.05 e or more.", "A Bader charge is not an oxidation state: in a salt it's usually smaller, and in an alloy it also counts how the atoms share the space.", "Our own script averages the atoms' charges, and gives any maximum of the density on a bond between two like atoms of a non-metal or metalloid to those atoms.", "Electrons between the atoms, as in an electride, count as an atom's unless the density has a maximum there."], "caution": "The crystal's structure or ground state is in some doubt; see the notes after the results.", "structure": {"cell": {"a": 11.77, "b": 14.478, "c": 4.085}, "sites": [["Sr", "2a", 0, 0, 0], ["Sr", "4g", 0.0724, 0.2459, 0], ["Sr", "4g", 0.1605, 0.5023, 0], ["Si", "4h", 0.1767, 0.7099, 0.5], ["As", "4g", 0.1812, 0.8154, 0], ["As", "4h", 0.0161, 0.615, 0.5], ["As", "4h", 0.1666, 0.0998, 0.5]], "relaxed_in": "r²SCAN+rVV10", "starting_structure": "a calculated one from the Alexandria database"}, "values": {"mean_charges_e": {"Sr": 1.41, "Si": 0.74, "As": -1.42}, "charges_of_unlike_sites_e": {"As1": -1.17, "As2": -1.5, "As3": -1.61}, "mean_basin_volumes_Å3": {"Sr": 19.6, "Si": 17.0, "As": 36.0}}, "ground_state": {"method": "r²SCAN+rVV10", "program": "our DFT code", "energy_above_hull_meV_per_atom": 70, "magnetic_order": "none"}, "notes_on_the_results": {"notes": ["The remaining notes are on the crystal's structure and ground state.", "Another structure of this formula, one built by analogy with a form of Sr₅Sn₂As₆, in space group Pbam too but with its atoms arranged differently, lies 22 meV per atom below the crystal.", "The ground state's bands, in r²SCAN+rVV10, touch or overlap only slightly, and that functional can close a real gap."]}, "run_times": {"this_property": ["Our DFT code, r²SCAN+rVV10 single point with Bader charges (26 atoms, 144 k-points): 50 s on 16 vCPUs (Intel Xeon)."]}}